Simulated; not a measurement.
{"formula": "TiRuIrAl", "space_group": "F-43m", "property": "infrared spectrum", "method": {"name": "r²SCAN, from the harmonic vibrations at Γ and the Born charges", "program": "dft", "known_error": "In our tests of r²SCAN on 200 measured infrared and Raman lines of 41 crystals, half of the frequencies were within 1.6% and nine in ten within 7%, soft ones worst, but no intensity was compared with a measurement."}, "notes": ["By symmetry, the optical modes are 3T2, seen in both Raman and infrared spectra.", "The lines are at their harmonic, transverse frequencies. Stability away from Γ wasn't calculated. Intensities are areas, averaged over directions and for a mole of the formula as it's written. A relative one has the largest as 100. Only the main shares of the kinetic energy are given.", "The values leave out spin–orbit coupling.", "The remaining notes are on the crystal's structure and ground state.", "In an intermetallic compound, boride, carbide or silicide of a transition metal, the gap in r²SCAN can be too wide as well as too narrow."], "structure": {"cell": {"a": 6.061}, "sites": [["Ti", "4a", 0, 0, 0], ["Ru", "4c", 0.25, 0.25, 0.25], ["Ir", "4d", 0.75, 0.75, 0.75], ["Al", "4b", 0.5, 0.5, 0.5]], "relaxed_in": "r²SCAN", "starting_structure": "a calculated one from the Open Quantum Materials Database"}, "values": {"infrared_active_lines": 3, "strongest_line_cm-1": 262, "its_intensity_km_per_mol": 3481, "total_intensity_km_per_mol": 4119, "highest_polar_longitudinal_frequency_cm-1": 347, "lines": [{"frequency_cm-1": 218, "symmetry": "T2", "relative_intensity": 7, "raman_active": true, "kinetic_energy": "Ir 46%, Ru 42%"}, {"frequency_cm-1": 262, "symmetry": "T2", "relative_intensity": 100, "raman_active": true, "kinetic_energy": "Ti 66%, Ru 28%"}, {"frequency_cm-1": 329, "symmetry": "T2", "relative_intensity": 12, "raman_active": true, "kinetic_energy": "Al 85%"}]}, "ground_state": {"method": "r²SCAN", "program": "dft", "energy_above_hull_meV_per_atom": 0, "magnetic_order": "none"}, "notes_on_the_results": {"notes": ["The Born charges, as means over directions and each element's atoms, are 5.85 for Ti, −4.61 for Ru, −4.45 for Ir and 3.20 for Al. A flat surface's strongest phonon polariton, at which the permittivity is −1, lies at 346 cm⁻¹, and most of its motion is that of lines of higher frequency than the one at 262 cm⁻¹."]}, "run_times": {"this_property": ["r²SCAN DFPT Γ-point phonons, permittivity and Born charges with their ground state (4 atoms, 9×9×9 k-mesh, 14×14×14 k-mesh for the density and further k-points of its own for the field's response): 41 s on 4 vCPUs (AMD EPYC)."]}}